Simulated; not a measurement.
{"formula": "Ag2ZnBr2Cl2", "space_group": "Pmn2_1", "property": "spin–orbit splittings at the band edges", "method": {"name": "r²SCAN with spin–orbit coupling", "program": "dft", "known_error": "In our tests on 11 semiconductors with no atom heavier than tellurium, r²SCAN's split-off energies were typically 5% under the measured ones (in Carrier and Wei, arXiv:cond-mat/0403409), while its gaps are usually too narrow, and its spin splittings have had only one test against measurement (Sakano et al., arXiv:1205.3005)."}, "notes": ["The bands, and so the gap, were made self-consistent with spin–orbit coupling, with no atom moved.", "Coordinates of k are in the reciprocal axes of the conventional cell.", "The remaining notes are on the crystal's structure and ground state.", "r²SCAN+rVV10 puts Cu's and Ag's filled d levels too high, so such a compound's gap is typically 1 to 2 eV too narrow, and can close."], "caution": "The crystal's structure or ground state is in some doubt; see the notes after the results.", "values": {"r²SCAN_gap_without_the_coupling_eV": 2.65, "r²SCAN_gap_with_the_coupling_eV": 2.62, "valence_top_at": "near k = (0, 0.04, 0)", "conduction_bottom_at": "Γ", "valence_spin_splitting_meV": 6, "valence_spin_splitting_coefficient_α_eV_Å": 0.08, "conduction_spin_splitting_meV": 0, "conduction_spin_splitting_coefficient_α_eV_Å": "under 0.05"}, "structure": {"cell": {"a": 7.644, "b": 7.388, "c": 6.434}, "sites": [["Ag", "4b", 0.206, 0.1922, 0], ["Zn", "2a", 0, 0.6855, 0.0197], ["Br", "4b", 0.2632, 0.8414, 0.9181], ["Cl", "2a", 0, 0.4219, 0.8362], ["Cl", "2a", 0, 0.6468, 0.3659]], "relaxed_in": "r²SCAN+rVV10", "starting_structure": "a calculated one, made by putting other elements into a structure from the Materials Project or the Crystallography Open Database and relaxing it with the learned potential PET-OMat"}, "ground_state": {"method": "r²SCAN+rVV10", "program": "dft", "energy_above_hull_meV_per_atom": 54, "magnetic_order": "none"}, "notes_on_the_results": {"notes": ["Without the coupling, neither edge is a threefold level that lies clear of the other bands, so no split-off energy is given.", "Spins at the valence edge: the band's two branches lie 5.8 meV apart. The edge lies 0.035 Å⁻¹ from Γ, where time reversal makes them meet, and 1.0 meV higher than the band there. Near Γ they part by 2αk, with a linear coefficient α of 0.08 eV Å along [0 1 0], under 0.05 along [1 0 0], and next to nothing at right angles to both. The spins mix Rashba's pattern with Dresselhaus's. Their component along any one axis makes up at most 89% of their squared length, with each direction of k weighted by its splitting squared. Rashba's pattern makes up 82% of the spins' squared length, with the same weights.", "Spins at the conduction edge: the band's two branches lie within 1 meV of each other. Near Γ they have no splitting that is linear in k, or one with a coefficient under 0.05 eV Å. The fit gives about 0.038, which is too small to be resolved here.", "The remaining notes are on the crystal's structure and ground state.", "The crystal's relaxation moved far from the starting structure."]}, "run_times": {"this_property": ["r²SCAN single point, 2 runs (14 atoms): 24 s (36 k-points) and 68 s (120 k-points) on 4 vCPUs (Intel Xeon).", "r²SCAN single point with band energies (14 atoms, 36 k-points, bands at 55 k-points): 16 s on 16 vCPUs (Intel Xeon).", "r²SCAN single point with band energies (14 atoms, 36 k-points, bands at 4 k-points): 23 s on 4 vCPUs (Intel Xeon).", "r²SCAN+SOC single point with band energies (14 atoms, 36 k-points, with a search for the band edges over many further k-points): 1.8 min on 16 vCPUs (Intel Xeon).", "Together these used 41 vCPU-minutes."]}}